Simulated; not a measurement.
{"formula": "In3O3(PO4)", "space_group": "R3m", "property": "Bader charges", "method": {"name": "r²SCAN, with Bader's analysis of the density", "program": "our DFT code", "known_error": "In our tests on over 100 crystals, our DFT code's and VASP's mean charges of an element differed by 0.01 e in the median, and by about 0.3 e at most, in perchlorates, where our DFT code's match a calculation with all the electrons."}, "notes": ["Sites are numbered by element in the order of the structure's list, and are given only where an element's atoms differ by 0.05 e or more.", "A Bader charge is not an oxidation state: in a salt it's usually smaller, and in an alloy it also counts how the atoms share the space.", "Our own script averages the atoms' charges, and gives any maximum of the density on a bond between two like atoms of a non-metal or metalloid to those atoms.", "The remaining notes are on the crystal's structure and ground state.", "The gap in r²SCAN is typically 20 to 30% too narrow, by our tests."], "values": {"mean_charges_e": {"In": 2.01, "P": 3.88, "O": -1.42}, "charges_of_unlike_sites_e": {"O1": -1.51, "O2": -1.27, "O3": -1.54}, "mean_basin_volumes_Å3": {"In": 13.2, "P": 2.8, "O": 15.8}}, "structure": {"cell": {"a": 8.446, "c": 7.427}, "sites": [["In", "9b", 0.135, 0.865, 0], ["P", "3a", 0, 0, 0.6033], ["O", "3a", 0, 0, 0.8164], ["O", "9b", 0.2089, 0.7911, 0.772], ["O", "9b", 0.2329, 0.7671, 0.2102]], "relaxed_in": "r²SCAN", "starting_structure": "a calculated one from the Alexandria database"}, "ground_state": {"method": "r²SCAN", "program": "our DFT code", "energy_above_hull_meV_per_atom": 70, "magnetic_order": "none"}, "run_times": {"this_property": ["Our DFT code, r²SCAN single point with Bader charges (11 atoms, 7×7×7 k-mesh): 25 s on 4 vCPUs (AMD EPYC)."]}}